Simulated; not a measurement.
{"formula": "BaSrS2", "space_group": "R-3m", "property": "Seebeck coefficient against doping and temperature", "of": {"carriers": "electrons"}, "method": {"name": "Boltzmann equation at a constant relaxation time, on HSE06's bands with spin–orbit coupling, as our own script fitted them to its levels and r²SCAN's", "program": "The DFT code and BoltzTraP2 26.3.1", "known_error": "In our only tests with gaps over 1 eV in r²SCAN, on three oxides and TiCoSb, whose gaps reach 2.2 eV, it fell short of all 14 measured coefficients, typically by a third."}, "notes": ["BoltzTraP2 interpolated the bands from 253 k-points that symmetry leaves distinct, and misses further points near the edges by about 3 meV.", "Each mass is that of one parabolic band with as many electrons and the same conductivity or Seebeck coefficient.", "The values without an axis are for grains of all orientations side by side.", "While one sign of carrier conducts, the coefficient depends on how the relaxation time changes with energy, and not on its length. The second set of values has scattering in proportion to the density of states, which in doped crystals missed measurements by more, nearly always falling short, and sometimes had the wrong sign.", "The highest power factor is sought among the dopings of 10¹⁷ to 10²¹ per cm³ that give the coefficient the carriers' own sign, and leave the Fermi level within 0.5 eV of the gap.", "Doping only moves the Fermi level in the static crystal's bands, which is crude at 10²¹ per cm³. Phonon drag and polarons are left out, and whether the crystal can be so doped or so heated isn't calculated.", "The remaining notes are on the crystal's structure and ground state.", "The gap in r²SCAN+rVV10 is typically 20 to 30% too narrow, by our tests."], "values": {"net_doping_per_cm3": [1e+18, 1e+19, 1e+20, 1e+21], "seebeck_coefficient_microvolt_per_K": {"300 K": [-498, -302, -126, -32], "600 K": [-588, -390, -201, -63], "900 K": [-641, -443, -250, -91]}, "seebeck_coefficient_with_scattering_by_density_of_states_microvolt_per_K": {"300 K": [-449, -256, -93, -19], "600 K": [-541, -344, -160, -39], "900 K": [-593, -396, -205, -60]}, "seebeck_coefficient_by_axis_microvolt_per_K": {"a": {"300 K": [-498, -302, -127, -32], "600 K": [-588, -391, -201, -63], "900 K": [-641, -444, -250, -91]}, "c": {"300 K": [-498, -302, -126, -32], "600 K": [-588, -390, -200, -63], "900 K": [-641, -443, -249, -91]}}, "conductivity_over_relaxation_time_1e18_per_ohm_m_s": {"300 K": [0.066, 0.65, 6.5, 60], "600 K": [0.064, 0.64, 6.4, 60], "900 K": [0.063, 0.63, 6.3, 59]}, "conductivity_over_relaxation_time_by_axis_1e18_per_ohm_m_s": {"a": {"300 K": [0.066, 0.66, 6.5, 61], "600 K": [0.065, 0.65, 6.4, 60], "900 K": [0.064, 0.64, 6.3, 60]}, "c": {"300 K": [0.065, 0.65, 6.4, 59], "600 K": [0.063, 0.63, 6.3, 59], "900 K": [0.062, 0.62, 6.1, 58]}}, "fermi_level_above_the_conduction_band_bottom_eV": {"300 K": [-0.08, -0.02, 0.07, 0.33], "600 K": [-0.22, -0.1, 0.04, 0.33], "900 K": [-0.38, -0.2, -0.01, 0.32]}, "conductivity_mass_in_electron_masses": {"300 K": [0.43, 0.43, 0.44, 0.47], "600 K": [0.44, 0.44, 0.44, 0.47], "900 K": [0.45, 0.45, 0.45, 0.47]}, "seebeck_mass_in_electron_masses": {"300 K": [1.0, 1.0, 1.0, 1.1], "600 K": [1.0, 1.0, 1.0, 1.1], "900 K": [1.0, 1.0, 1.1, 1.1]}, "highest_power_factor_over_relaxation_time_1e10_W_per_m_K2_s": {"300 K": 10, "600 K": 29, "900 K": 52}, "doping_at_that_power_factor_per_cm3": {"300 K": 1e+20, "600 K": 3e+20, "900 K": 5e+20}, "seebeck_coefficient_at_that_power_factor_microvolt_per_K": {"300 K": -129, "600 K": -135, "900 K": -131}, "gap_of_these_bands_eV": 3.16}, "structure": {"cell": {"a": 4.382, "c": 21.543}, "sites": [["Ba", "3a", 0, 0, 0], ["Sr", "3b", 0, 0, 0.5], ["S", "6c", 0, 0, 0.2453]], "relaxed_in": "r²SCAN+rVV10", "starting_structure": "a calculated one from the Alexandria database"}, "ground_state": {"method": "r²SCAN+rVV10", "program": "dft", "energy_above_hull_meV_per_atom": 13, "magnetic_order": "none"}, "notes_on_the_results": {"notes": ["The bands are r²SCAN's, corrected by a fit to HSE06's own levels at 56 k-points. Near the edges the fit misses a point that is left out of it by about 1 meV, on average.", "The bands have a gap of 3.16 eV, against a gap of 2.61 eV in r²SCAN with spin–orbit coupling.", "Within 0.3 eV of their bottom, the conduction bands have minima at the zone-boundary point k = (0, 0.5, 1) (3 valleys). Here k is in the reciprocal axes of the conventional cell. Valleys with a barrier of under 15 meV between them count as one."]}, "run_times": {"this_property": ["r²SCAN single point, 2 runs (4 atoms): 6 s (108 k-points) and 8 s (392 k-points) on 4 vCPUs (AMD EPYC).", "r²SCAN single point with band energies, 2 runs (4 atoms, 108 k-points): 6 s (bands at 8 k-points) and 8 s (bands at 68 k-points) on 4 vCPUs (AMD EPYC).", "r²SCAN+SOC single point with band energies, 3 runs (4 atoms, 108 k-points): from 12 s (bands at 8 k-points) to 18 s (bands at 48 k-points) on 4 vCPUs (Intel Xeon), summing to 43 s.", "r²SCAN+SOC single point with band energies, 2 runs (4 atoms, 108 k-points): 6 s (bands at 154 k-points) and 11 s (bands at 81 k-points) on 16 vCPUs.", "Gaussian-process model of a hybrid's correction to the bands, 3 runs: 1 to 2 s each on 4 vCPUs (AMD EPYC), summing to 4 s.", "HSE06+SOC single point with band energies, 2 runs (4 atoms, 49 k-points, light settings): 24 s (bands at 28 k-points) and 50 s (bands at 20 k-points) on 16 vCPUs.", "BoltzTraP2, band interpolation and Boltzmann transport (4 atoms, 6 bands, 253 irreducible k-points): 5 s on 4 vCPUs (AMD EPYC).", "BoltzTraP2, band interpolation and search for valleys (4 atoms, 6 bands, 253 irreducible k-points): 3 s on 4 vCPUs (AMD EPYC).", "Together these used 30 vCPU-minutes."]}}